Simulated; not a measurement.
{"formula": "Ge8Te7Se", "space_group": "R3m", "property": "relaxed structure and formation energy", "method": {"name": "r²SCAN+rVV10", "program": "dft", "known_error": "On compounds with a large volume per atom in our tests, it missed measured formation enthalpies by 0.06 eV per atom and volumes by 1.7% on average. Its competing phases and elements may have used one too. Put on one zero, their energies agreed within 0.13 meV per atom in nine of ten, but about one magnetic run in fifty ended in another state."}, "notes": ["A learned potential took the relaxation's first steps, and DFT finished it. No distortion of lower symmetry was looked for, except any that an order of spins or orbitals brings, so the crystal may be unstable against one.", "The values with spin–orbit coupling rest on a further run, with no atom moved. All the others leave it out.", "The hull is built from a list of measured and predicted phases of these elements, in the same method. Most of those were relaxed by a learned potential and then loosely by DFT, which in a few left the potential's cell as it was.", "A label such as Ge1 counts that element's sites, in the structure's order.", "The formation energy is relative to diamond Ge, trigonal Te and trigonal Se.", "Our list of phases has no other structure of this formula, so none was compared."], "caution": "Some of these results are doubtful; see the notes after them.", "values": {"formation_energy_eV_per_atom": -0.054, "energy_above_hull_meV_per_atom": 37, "cohesive_energy_eV_per_atom": 3.35, "band_gap_eV": 0.43, "density_g_per_cm3": 6.02, "volume_Å3_per_atom": 26.77, "magnetic_order": "none", "formation_energy_with_spin_orbit_eV_per_atom": -0.047, "band_gap_with_spin_orbit_eV": 0.35, "dimensions_of_bonding": 3, "is_polar": true, "nearest_neighbours_Å": {"Ge–Se": 2.62, "Ge–Te": 2.79}, "neighbours": {"Ge1 and Ge2": "6 Te (3 at 2.80 and 3 at 3.21 to 3.22 Å)", "Ge3": "1 Se at 2.62 Å and 5 Te (2 at 2.84, 2 at 3.19 and 1 at 3.33 Å)", "Ge4": "5 Te (1 at 2.79, 2 at 2.82 and 2 at 3.20 Å) and 1 Se at 3.30 Å", "Te1": "6 Ge (3 at 2.79 and 3 at 3.33 Å)", "Te2 and Te3": "6 Ge (3 at 2.80 to 2.84 and 3 at 3.19 to 3.22 Å)", "Se": "6 Ge (3 at 2.62 and 3 at 3.30 Å)"}, "shortest_distances_of_other_pairs_Å": {"Ge–Ge": 3.94}, "lowest_mixture_of_other_formulas": [{"formula": "GeTe", "space_group": "R-3m", "share_of_atoms": 0.875, "formation_energy_eV_per_atom": -0.069, "structure_is_from": "Alexandria"}, {"formula": "GeSe", "space_group": "R-3m", "share_of_atoms": 0.125, "formation_energy_eV_per_atom": -0.242, "structure_is_from": "Alexandria"}], "energy_above_that_mixture_meV_per_atom": 37}, "structure": {"cell": {"a": 8.284, "c": 21.624}, "sites": [["Ge", "3a", 0, 0, 0], ["Ge", "3a", 0, 0, 0.4993], ["Ge", "9b", 0.1585, 0.8415, 0.8318], ["Ge", "9b", 0.1654, 0.8346, 0.334], ["Te", "3a", 0, 0, 0.2663], ["Te", "9b", 0.1665, 0.8335, 0.0991], ["Te", "9b", 0.1666, 0.8334, 0.5991], ["Se", "3a", 0, 0, 0.7716]], "relaxed_in": "r²SCAN+rVV10", "before_relaxation": {"source": "an ordered model of a disordered alloy, made by putting other elements into a structure from the Materials Project or the Crystallography Open Database and relaxing it with the learned potential PET-OMat", "space_group": "R3m", "cell": {"a": 8.376, "c": 22.066}, "sites": [["Ge", "3a", 0, 0, 0], ["Ge", "3a", 0, 0, 0.4993], ["Ge", "9b", 0.1592, 0.8408, 0.8313], ["Ge", "9b", 0.1656, 0.8344, 0.3336], ["Te", "3a", 0, 0, 0.2668], ["Te", "9b", 0.1669, 0.8331, 0.0995], ["Te", "9b", 0.167, 0.833, 0.5995], ["Se", "3a", 0, 0, 0.7717]]}}, "notes_on_the_results": {"notes": ["Through their 6 Te, Ge1 and Ge2 each share edges with 12 Ge, and corners with 6 Ge (Ge–Te–Ge 169°). Through their 5 Te and 1 Se, Ge3 and Ge4 each share edges with 12 Ge, and corners with 6 Ge (Ge–Se/Te–Ge 167 to 171°).", "The strongest bonds, judged by their lengths, form a three-dimensional network, which would be layers without the Ge–Te bonds of 3.20 Å or more.", "The GeSe in the mixture lies 29 meV per atom below a measured form, which is in space group Pnma (COD 1528768).", "No moments survive from a start with parallel spins.", "Whether the band gap is direct is left open, since the calculated cell is nearly 8 copies of a smaller one, whose bands it folds together.", "In r²SCAN+rVV10, a gap as narrow as this crystal's is often half the real one, or less."]}, "run_times": {"relaxation_and_ground_state": ["The learned potential PET-MAD, first guess at the structure, which DFT may not use (16 atoms): 10 s on 4 vCPUs (Intel Xeon).", "r²SCAN+rVV10 single point, 2 runs (16 atoms): 20 s (3×3×3 k-mesh) and 29 s (25 k-points, spin-polarised) on 4 vCPUs (Intel Xeon).", "r²SCAN+rVV10 relaxation (16 atoms, 50 k-points, 8 steps): 25 s on 4 vCPUs (AMD EPYC 9R45).", "r²SCAN+rVV10 relaxation (16 atoms, 98 k-points, 5 steps): 27 s on 16 vCPUs (Intel Xeon Platinum 8259CL).", "r²SCAN+rVV10 single point with band energies, 4 runs (16 atoms, 4×4×4 k-mesh): from 25 s (bands at 22 k-points) to 81 s (bands at 25 k-points) on 4 vCPUs (Intel Xeon), summing to 3.7 min.", "r²SCAN+rVV10+SOC single point with band energies (16 atoms, 3×3×3 k-mesh, bands at 9 k-points): 70 s on 16 vCPUs (AMD EPYC).", "Together these used 46 vCPU-minutes."]}}